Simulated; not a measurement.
{"material": "amorphous Si₆₄H₃₆ at 1.839 g/cm³", "family": "covalent amorphous films", "design": {"base": "Si", "second": "H", "second_percent": 36, "third": null, "third_percent": 0, "fourth": null, "fourth_percent": 0, "packing": 86}, "nominal_atomic_percent": {"H": 36.0, "Si": 64.0}, "method": "One cell of this glass, which learned potentials quenched from the melt and DFT then relaxed. One cell's values scatter about the glass's. Springs hindered gas molecules from forming while it was hot, and where there is Si they also hinder any O from bonding to C or H. The density is an input. So fast a quench leaves far more dangling bonds than a real film has, and the composition may really crystallise or unmix. VASP then calculated the cells in r²SCAN+rVV10 at one k-point, without spin. A cell counts as relaxed if no force is over 0.15 eV/Å. A learned potential proposes how the ions follow a strain or a field, and directions in which it slides are pinned. That can leave one cell's modulus a fifth too high. The moduli are Voigt's averages, an upper bound. Neighbours are counted within 0.4 Å of the sum of their covalent radii but not across four-membered rings, and their means are over the atoms other than hydrogen. The mean bond length averages each kind of bond's median, and leaves out bonds to hydrogen. The formation energy is from the elements' crystals and molecules, whose runs had their own cutoff and k-meshes, with no correction. The electrons' responses are plain r²SCAN's. The spectrum is of independent electrons on a finer mesh, with the empty bands raised by HSE06's shift. The index is at 633 nm, from ε∞ in a finite field, with that spectrum's dispersion. A defect's absorption can pull a cell's index below √ε∞.", "check_against_measurements": {"summary": "Against measurements on deposited films, at their measured densities, this method's mean error, and its root-mean-square error in a change, were: Young's modulus 15% high and 31% (9 cases, and 4 with no value); index 31% high and 76% (10 cases, and 7 with no value); dielectric constant κ 4% low and 23% (13 cases, and 1 with no value). Over amorphous materials of all sorts, they were 1% high and 2% for 50 bond lengths, and 1% high and 13% for 53 coordination numbers. The index did no better than predicting no change. No formation energy or thermal conductivity was compared.", "properties": {"Young's modulus": {"bar": "missed, with an error in a change of 31%, against a bar of 22% and 143% for predicting no change", "least_change_taken_as_resolved": "37%"}, "dielectric constant κ": {"bar": "missed, with an error in a change of 23%, against a bar of 15% and 40% for predicting no change", "least_change_taken_as_resolved": "27%"}, "mean bond length": {"bar": "missed, with an error in a change of 2.7% among films, against a bar of 2% and 22% for predicting no change", "least_change_taken_as_resolved": "4%"}, "mean coordination number": {"bar": "missed, with an error in a change of 13% (15% among films), against a bar of 10% and 69% for predicting no change", "least_change_taken_as_resolved": "17%"}}, "failed": {"refractive index": "an error in a change of 76%, against a bar of 3.5% and 18% for predicting no change"}}, "atoms_in_the_cell": {"H": 48, "Si": 85}, "density_g_per_cm3": 1.839, "youngs_modulus_gpa": 49.858, "mean_coordination": 4.0, "mean_bond_length_angstrom": 2.338, "formation_energy_ev_per_atom": 0.181, "pressure_gpa": 1.027, "static_dielectric_constant": 8.721, "refractive_index": 3.153, "bulk_modulus_gpa": 36.236, "shear_modulus_gpa": 19.619, "electronic_dielectric_constant": 7.766, "hse06_gap_between_levels_at_gamma_ev": 1.718, "failures": [], "structure_from_the_learned_potential": {"cubic_cell_side_angstrom": 13.004, "positions_angstrom": {"H": [[9.295, 12.214, 8.652], [9.464, 5.783, 8.061], [8.469, 12.745, 0.663], [9.938, 10.102, 3.616], [11.812, 3.824, 10.872], [11.178, 11.074, 9.631], [11.404, 2.795, 1.824], [7.433, 10.091, 8.685], [8.692, 9.072, 1.431], [9.803, 7.069, 0.905], [9.441, 4.86, 0.066], [2.577, 10.175, 10.607], [0.486, 8.184, 11.308], [0.097, 1.294, 0.013], [0.184, 11.414, 11.576], [7.723, 2.398, 4.598], [8.38, 1.783, 9.263], [6.382, 4.895, 3.577], [5.09, 8.993, 8.263], [12.617, 9.337, 8.491], [0.924, 3.719, 7.753], [9.227, 10.203, 7.704], [11.486, 7.132, 7.824], [8.498, 11.205, 10.636], [9.954, 6.118, 4.055], [8.229, 1.892, 2.369], [9.637, 2.156, 6.622], [9.318, 7.027, 11.664], [9.42, 4.36, 10.078], [11.194, 10.968, 6.674], [9.981, 3.731, 3.634], [10.113, 3.268, 8.646], [10.758, 9.293, 0.338], [8.936, 6.675, 5.967], [11.25, 12.12, 1.242], [8.051, 8.051, 7.614], [9.36, 8.852, 9.489], [10.192, 2.463, 12.417], [11.876, 8.993, 4.955], [5.402, 6.921, 3.955], [10.115, 7.891, 4.643], [9.23, 0.263, 4.573], [11.533, 12.795, 5.24], [12.093, 6.178, 10.529], [10.292, 0.069, 10.659], [6.427, 11.291, 0.54], [12.808, 1.325, 11.031], [10.668, 8.451, 2.566]], "Si": [[3.019, 8.52, 3.072], [5.22, 6.165, 9.163], [5.848, 9.925, 0.726], [2.634, 3.184, 12.415], [0.771, 10.876, 12.842], [4.774, 11.969, 3.43], [5.334, 11.174, 10.522], [8.7, 2.536, 12.391], [3.624, 4.498, 3.246], [3.024, 6.386, 9.991], [6.872, 0.464, 6.847], [9.76, 10.687, 6.426], [12.646, 4.997, 11.246], [5.703, 7.753, 5.311], [2.979, 6.31, 6.182], [3.36, 1.68, 8.14], [9.47, 9.208, 4.706], [3.898, 10.415, 1.877], [7.634, 0.446, 12.647], [3.503, 8.485, 5.329], [4.6, 2.636, 4.326], [7.027, 4.346, 6.901], [10.771, 2.66, 7.462], [4.283, 6.647, 2.606], [8.14, 4.223, 10.823], [7.203, 0.872, 9.109], [5.293, 9.149, 11.609], [7.978, 6.377, 11.745], [2.485, 10.596, 9.174], [4.578, 1.086, 2.517], [7.257, 9.01, 4.161], [5.276, 2.179, 9.493], [6.433, 4.152, 9.193], [5.81, 1.659, 0.594], [12.44, 5.365, 0.536], [0.802, 1.657, 4.828], [0.819, 12.682, 3.264], [12.418, 11.33, 1.737], [1.289, 8.582, 12.508], [8.445, 12.402, 5.502], [11.947, 0.764, 8.131], [5.332, 11.684, 6.594], [3.759, 12.675, 11.364], [3.035, 1.635, 5.736], [7.377, 12.186, 10.718], [1.656, 3.099, 8.903], [1.512, 9.468, 5.957], [12.695, 3.529, 1.988], [1.86, 4.524, 10.696], [1.056, 9.159, 8.156], [3.955, 4.249, 0.965], [4.694, 10.423, 8.436], [1.355, 11.613, 5.261], [5.323, 6.006, 6.802], [6.948, 6.528, 0.835], [1.067, 7.257, 3.284], [11.56, 9.084, 1.58], [1.659, 6.888, 8.092], [11.437, 4.506, 6.167], [12.726, 0.06, 6.09], [10.568, 12.4, 9.367], [1.765, 5.285, 4.364], [12.94, 7.977, 5.187], [6.615, 11.173, 4.653], [1.103, 2.086, 0.781], [7.991, 8.741, 8.925], [6.601, 2.47, 5.575], [3.42, 7.786, 11.861], [3.519, 12.411, 5.362], [2.789, 11.834, 0.32], [0.504, 1.259, 9.719], [4.454, 1.862, 11.691], [9.192, 5.385, 6.649], [6.59, 7.632, 10.379], [12.941, 3.806, 4.362], [4.662, 6.345, 0.339], [9.556, 5.053, 3.119], [2.416, 0.526, 1.832], [7.361, 4.902, 2.456], [7.343, 8.602, 1.845], [10.248, 5.663, 1.017], [7.611, 2.869, 1.415], [0.173, 7.445, 1.185], [2.368, 12.91, 9.477], [12.544, 6.442, 7.026]]}}, "structure_relaxed_by_dft": {"cubic_cell_side_angstrom": 13.004, "positions_angstrom": {"H": [[9.294, 12.267, 8.636], [9.474, 5.79, 8.115], [8.523, 12.706, 0.643], [9.959, 10.129, 3.661], [11.8, 3.776, 10.918], [11.132, 11.064, 9.666], [11.385, 2.807, 1.859], [7.375, 10.108, 8.632], [8.7, 9.125, 1.406], [9.831, 7.068, 0.932], [9.475, 4.851, 0.081], [2.583, 10.227, 10.653], [0.471, 8.157, 11.344], [0.047, 1.197, 0.074], [0.136, 11.394, 11.594], [7.813, 2.401, 4.631], [8.382, 1.801, 9.291], [6.315, 4.934, 3.505], [5.036, 8.978, 8.31], [12.634, 9.311, 8.419], [0.936, 3.733, 7.663], [9.221, 10.267, 7.732], [11.51, 7.128, 7.922], [8.501, 11.176, 10.595], [9.933, 6.144, 4.066], [8.181, 1.917, 2.374], [9.669, 2.094, 6.555], [9.418, 7.019, 11.612], [9.456, 4.338, 10.056], [11.193, 11.008, 6.667], [9.928, 3.736, 3.676], [10.062, 3.215, 8.628], [10.855, 9.381, 0.303], [8.923, 6.677, 5.982], [11.29, 12.169, 1.292], [7.983, 8.053, 7.562], [9.333, 8.881, 9.41], [10.222, 2.499, 12.447], [11.894, 9.014, 5.047], [5.379, 6.746, 4.192], [10.17, 7.893, 4.679], [9.225, 0.222, 4.532], [11.554, 12.814, 5.222], [12.033, 6.151, 10.546], [10.298, 0.112, 10.665], [6.366, 11.318, 0.567], [12.79, 1.414, 11.007], [10.631, 8.519, 2.537]], "Si": [[2.967, 8.545, 3.027], [5.225, 6.145, 9.23], [5.836, 9.924, 0.74], [2.56, 3.143, 12.355], [0.764, 10.865, 12.847], [4.755, 11.938, 3.434], [5.339, 11.197, 10.518], [8.727, 2.537, 12.407], [3.677, 4.458, 3.19], [3.018, 6.389, 10.014], [6.893, 0.448, 6.854], [9.76, 10.685, 6.436], [12.616, 4.978, 11.261], [5.74, 7.699, 5.311], [3.019, 6.267, 6.19], [3.378, 1.695, 8.131], [9.485, 9.196, 4.727], [3.866, 10.421, 1.859], [7.694, 0.42, 12.63], [3.54, 8.41, 5.265], [4.682, 2.622, 4.3], [7.039, 4.334, 6.936], [10.753, 2.623, 7.45], [3.815, 6.567, 2.214], [8.183, 4.22, 10.828], [7.223, 0.869, 9.115], [5.309, 9.171, 11.608], [8.065, 6.394, 11.723], [2.468, 10.629, 9.211], [4.611, 1.053, 2.5], [7.282, 8.966, 4.156], [5.288, 2.165, 9.52], [6.445, 4.138, 9.238], [5.869, 1.576, 0.583], [12.477, 5.353, 0.56], [0.832, 1.649, 4.818], [0.88, 12.651, 3.271], [12.438, 11.336, 1.768], [1.303, 8.571, 12.527], [8.44, 12.377, 5.474], [11.955, 0.745, 8.133], [5.34, 11.665, 6.604], [3.761, 12.712, 11.359], [3.08, 1.643, 5.705], [7.398, 12.171, 10.703], [1.647, 3.123, 8.831], [1.591, 9.434, 5.972], [12.699, 3.516, 2.005], [1.822, 4.52, 10.649], [1.094, 9.153, 8.173], [3.415, 4.596, 0.923], [4.668, 10.424, 8.448], [1.364, 11.586, 5.295], [5.354, 6.026, 6.878], [6.997, 6.548, 0.78], [1.045, 7.256, 3.333], [11.589, 9.103, 1.582], [1.684, 6.867, 8.086], [11.442, 4.501, 6.204], [12.744, 0.061, 6.092], [10.563, 12.408, 9.38], [1.831, 5.256, 4.363], [12.942, 7.98, 5.25], [6.606, 11.131, 4.65], [1.061, 2.051, 0.769], [7.951, 8.758, 8.871], [6.661, 2.455, 5.58], [3.443, 7.816, 11.85], [3.523, 12.4, 5.377], [2.784, 11.845, 0.294], [0.502, 1.305, 9.708], [4.478, 1.894, 11.736], [9.195, 5.401, 6.696], [6.617, 7.642, 10.392], [12.968, 3.818, 4.39], [4.767, 6.303, 0.152], [9.53, 5.064, 3.14], [2.441, 0.531, 1.813], [7.344, 4.939, 2.431], [7.363, 8.614, 1.829], [10.274, 5.655, 1.042], [7.588, 2.894, 1.401], [0.189, 7.441, 1.215], [2.358, 12.946, 9.471], [12.539, 6.437, 7.084]]}}, "run_times": ["melt and quenches on learned NEPs in LAMMPS, and an anneal on PET-MAD-S 1.6, 6 runs (133 to 134 atoms): 4,980 to 7,596 s each on 4 vCPUs (AMD EPYC).", "r²SCAN+rVV10 relaxation in VASP, 6 runs (133 to 134 atoms): 266 to 531 s each on 16 vCPUs (AMD EPYC, Intel Xeon).", "r²SCAN response to a field in VASP, 3 runs (133 to 134 atoms): 1,131 to 1,283 s each on 16 vCPUs (AMD EPYC).", "r²SCAN+rVV10 force constants in VASP, 3 runs (133 to 134 atoms): 343 to 881 s each on 16 vCPUs (AMD EPYC, Intel Xeon).", "r²SCAN+rVV10 elastic constants in VASP, 6 runs (133 to 134 atoms): 527 to 1,248 s each on 16 vCPUs (AMD EPYC, Intel Xeon).", "HSE06 levels in VASP, 4 runs (133 to 134 atoms): 91 to 101 s each on 16 vCPUs (AMD EPYC, Intel Xeon).", "r²SCAN optical spectrum in VASP, 4 runs (133 to 134 atoms): 318 to 382 s each on 16 vCPUs (AMD EPYC, Intel Xeon).", "r²SCAN response to a field in VASP, with no result: 62 s on 16 vCPUs (AMD EPYC)."]}